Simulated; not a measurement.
{"formula": "Rb3TaTe2Se2", "space_group": "Fmm2", "property": "spin–orbit splittings at the band edges", "method": {"name": "r²SCAN with spin–orbit coupling", "program": "dft", "known_error": "In our tests on 11 semiconductors with no atom heavier than tellurium, r²SCAN's split-off energies were typically 5% under the measured ones (in Carrier and Wei, arXiv:cond-mat/0403409), while its gaps are usually too narrow, and its spin splittings have had only one test against measurement (Sakano et al., arXiv:1205.3005)."}, "notes": ["The bands, and so the gap, were made self-consistent with spin–orbit coupling, with no atom moved.", "Coordinates of k are in the reciprocal axes of the conventional cell.", "The remaining notes are on the crystal's structure and ground state.", "The gap in r²SCAN+rVV10 is typically 20 to 30% too narrow, by our tests."], "values": {"r²SCAN_gap_without_the_coupling_eV": 1.97, "r²SCAN_gap_with_the_coupling_eV": 1.87, "valence_top_at": "near k = (0.04, 0.01, 0.99)", "conduction_bottom_at": "near k = (0, 0.04, 1)", "valence_spin_splitting_meV": 3, "valence_spin_splitting_coefficient_α_eV_Å": 0.07, "conduction_spin_splitting_meV": 8, "conduction_spin_splitting_coefficient_α_eV_Å": 0.2}, "structure": {"cell": {"a": 11.045, "b": 12.858, "c": 8.756}, "sites": [["Rb", "4a", 0, 0, 0], ["Rb", "8b", 0.25, 0.25, 0.0943], ["Ta", "4a", 0, 0, 0.5138], ["Te", "8c", 0, 0.1716, 0.3465], ["Se", "8d", 0.1745, 0, 0.6727]], "relaxed_in": "r²SCAN+rVV10", "starting_structure": "a calculated one from the Open Quantum Materials Database"}, "ground_state": {"method": "r²SCAN+rVV10", "program": "dft", "energy_above_hull_meV_per_atom": 29, "magnetic_order": "none"}, "notes_on_the_results": {"notes": ["Without the coupling, the valence edge at the zone-boundary point k = (0, 0, 1) has three levels within 233 meV. With it, the second pair of levels there lies 235 meV lower than the first, and the third 444 meV lower. The closest fit to one threefold level has a split-off energy of 280 meV. That doesn't count as a value, since the fit misses one of the levels by 31 meV.", "Without the coupling, the conduction edge isn't a threefold level that lies clear of the other bands, so it gets no split-off energy.", "Spins at the valence edge: the band's two branches lie 3.2 meV apart. The edge lies 0.027 Å⁻¹ from the zone-boundary point k = (0, 0, 1), where time reversal makes them meet, and under 1 meV higher than the band there. Near that point they part by 2αk, with a linear coefficient α of 0.07 eV Å along [1 0 0] and next to nothing across it. The spins keep mostly to one axis, along [0 1 0]. Their component along it makes up 100% of their squared length, with each direction of k weighted by its splitting squared. Rashba's pattern makes up 47% of the spins' squared length, with the same weights.", "Spins at the conduction edge: the band's two branches lie 8.3 meV apart. The edge lies 0.020 Å⁻¹ from the zone-boundary point k = (0, 0, 1), where time reversal makes them meet, and 1.5 meV lower than the band there. Near that point they part by 2αk, with a linear coefficient α of 0.20 eV Å along [0 1 0] and next to nothing across it. The spins keep mostly to one axis, along [1 0 0]. Their component along it makes up 100% of their squared length, with each direction of k weighted by its splitting squared. Rashba's pattern makes up 52% of the spins' squared length, with the same weights."]}, "run_times": {"this_property": ["r²SCAN single point, 2 runs (8 atoms): 14 s (32 k-points) and 23 s (147 k-points) on 4 vCPUs (AMD EPYC).", "r²SCAN single point with band energies, 2 runs (8 atoms, 32 k-points): 9 s (bands at 4 k-points) and 19 s (bands at 51 k-points) on 4 vCPUs (AMD EPYC).", "r²SCAN+SOC single point with band energies (8 atoms, 32 k-points, with a search for the band edges over many further k-points): 21 s on 16 vCPUs (AMD EPYC).", "Together these used 9.9 vCPU-minutes."]}}